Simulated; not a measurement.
{"formula": "HfIrPt2", "space_group": "P4/mmm", "property": "Mössbauer parameters", "of": {"nucleus": "193Ir"}, "method": {"name": "r²SCAN", "program": "dft", "known_error": "These runs use's own PAW data, which differ from the ground state's."}, "notes": ["Spin–orbit coupling is left out, which can move the gradients at and beside Hf, Ir and Pt. In our tests it moved some heavy elements' by next to nothing, and Bi's in Bi₂Se₃ by over half."], "structure": {"cell": {"a": 3.951, "c": 4.04}, "sites": [["Hf", "1a", 0, 0, 0], ["Ir", "1c", 0.5, 0.5, 0], ["Pt", "2e", 0, 0.5, 0.5]], "relaxed_in": "r²SCAN", "starting_structure": "a calculated one from the Alexandria database"}, "values": {"sites": {"Ir": {"isomer_shift_mm_per_s": -0.08, "quadrupole_splitting_mm_per_s": -0.81, "Vzz_1e21_V_per_m2": -5.26, "asymmetry": 0, "Vzz_axis": "along c"}}}, "ground_state": {"method": "r²SCAN", "program": "dft", "energy_above_hull_meV_per_atom": 26, "magnetic_order": "none"}, "notes_on_the_results": {"notes": ["The parameters are for atoms at rest. Velocities are for the γ ray of 73 keV. The splitting has the sign of eQVzz, for the ground level's tabulated quadrupole moment Q of +751 mb (Stone, IAEA, INDC(NDS)-0833, 2021).", "By Löwdin's projections in the DFT code, Ir's d orbitals hold 8.04 electrons, and dxy + dx²−y² − (dxz + dyz)/2 − dz² is +0.07, with z along the axis of Vzz. These counts move charge from anions to cations, so they compare only between sites with like neighbours, and to about 0.03 electron. A positive imbalance makes Vzz more positive, but uneven p orbitals, which aren't counted, often outweigh it.", "The isomer shift is against Ir metal, from the density at the nucleus by a straight line that is fitted to the measured shifts of 7 sites. So few sites make the known error itself unsure, and five of them are complex ions, which we calculated in salts of our own choice."]}, "run_times": {"this_property": ["r²SCAN single point with electric field gradients (4 atoms, 15,200 k-points): 73 s on 4 vCPUs (Intel Xeon).", "r²SCAN single point with electric field gradients on a coarser k-mesh as a check (4 atoms, 6,300 k-points): 45 s on 4 vCPUs (Intel Xeon).", "r²SCAN single point (4 atoms, 3,168 k-points): 25 s on 4 vCPUs (AMD EPYC).", "Together these used 9.5 vCPU-minutes."]}}